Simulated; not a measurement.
{"formula": "GdC6N9", "space_group": "Cmcm", "property": "band gap and magnetic moments under pressure", "method": {"name": "r²SCAN, from cells of slightly less and more volume with the shape and atoms relaxed, at 0 K", "program": "dft", "known_error": "In our tests of r²SCAN on nine mostly stiff crystals without moments, the gap's dE/d ln V was on average 1.0 eV from the measured one and its dE/dP 7 meV per GPa, though a soft crystal's error per GPa can be many times that, and those tests say nothing of a magnet's slopes."}, "notes": ["The remaining notes are on the crystal's structure and ground state.", "The gap in r²SCAN is typically 20 to 30% too narrow, by our tests.", "r²SCAN can choose the wrong magnetic order, or give one to a crystal that really has none."], "caution": "Some of these results are doubtful; see the notes after them.", "values": {"gap_slope_with_pressure_meV_per_GPa": 101, "gap_slope_with_log_volume_eV": -2.01, "least_direct_gap_slope_with_log_volume_eV": null, "log_moment_slope_with_log_volume": -0.01, "hydrostatic_bulk_modulus_GPa": 20.0}, "structure": {"cell": {"a": 7.714, "b": 11.497, "c": 10.264}, "sites": [["Gd", "4c", 0, 0.2137, 0.25], ["C", "8g", 0.1452, 0.9123, 0.25], ["C", "16h", 0.1462, 0.3562, 0.5527], ["N", "4c", 0, 0.9692, 0.25], ["N", "8f", 0, 0.3455, 0.0082], ["N", "8g", 0.2199, 0.3668, 0.25], ["N", "16h", 0.2162, 0.1378, 0.0991]], "relaxed_in": "r²SCAN", "starting_structure": "a calculated one from the Materials Project"}, "ground_state": {"method": "r²SCAN", "program": "dft", "energy_above_hull_meV_per_atom": 288, "band_gap_eV": 3.67, "magnetic_order": "ferromagnetic", "kind_of_order_is_decided_in_this_method": false}, "notes_on_the_results": {"notes": ["With 2% less and more volume (steps of 0.02 in ln V), and the shape and atoms relaxed, in the same magnetic order, the pressure changes by +0.44 and −0.36 GPa, which is a bulk modulus of 20.0 GPa. Each 1% of volume changes a by −0.12%, b by 0.50% and c by 0.62%.", "The r²SCAN gap changes by +43 meV when squeezed and by −38 meV when stretched, so dE/d ln V is −2.01 eV and dE/dP is 100.6 meV per GPa.", "The least direct gap changes by +44 meV when squeezed and by −35 meV when stretched. Those make no single slope. The squeezed side alone gives a dE/d ln V of −2.19 eV and the stretched side −1.77, and neither counts as a result.", "The integral of the spin density's size, which is 0.45 μB per atom, changes by +0.02% when squeezed and by −0.02% when stretched, so d ln m/d ln V is −0.01. The net moment doesn't change.", "The remaining notes are on the crystal's structure and ground state.", "The magnetic order is undecided, since the lowest states are too close to rank with confidence.", "The gap depends on the order: in r²SCAN and on the same k-points, another state, with opposed spins and no net moment, has a gap that is 0.05 eV wider."]}, "run_times": {"this_property": ["r²SCAN relaxation in a fixed cell, 8 runs (32 atoms, 96 k-points, spin-polarised): from 23 s (3 steps) to 95 s (5 steps) on 16 vCPUs, summing to 7.5 min.", "r²SCAN single point with band energies, 3 runs (32 atoms, 96 k-points, bands at 23 k-points, spin-polarised): 14 to 47 s each on 16 vCPUs, summing to 81 s.", "Together these used 2.4 vCPU-hours."]}}